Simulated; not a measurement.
{"formula": "Y3Mg3Pt2Al", "space_group": "P-62m", "property": "relaxed structure and formation energy", "method": {"name": "r²SCAN", "program": "dft", "known_error": "On alloys and other crystals with few anions or none in our tests, it missed measured formation enthalpies by 0.05 eV per atom and volumes by 1.5% on average. Its competing phases and elements may have used any of our builds. Put on one zero, their energies agreed within 0.13 meV per atom in nine of ten, but about one magnetic run in fifty ended in another state."}, "notes": ["A learned potential took the relaxation's first steps, and DFT finished it. No distortion of lower symmetry was looked for, except any that an order of spins or orbitals brings, so the crystal may be unstable against one.", "The values with spin–orbit coupling rest on a further run, with no atom moved. All the others leave it out.", "The hull is built from a list of measured and predicted phases of these elements, in the same method. Most of those were relaxed by a learned potential and then loosely by DFT, which in a few left the potential's cell as it was.", "In our tests the cohesive energies of 22 transition metals missed by 0.4 eV per atom on average, and a compound carries its elements' errors in proportion.", "The states at the Fermi level are averaged over about 0.1 eV.", "The formation energy is relative to hcp Y (ferromagnetic in r²SCAN, unlike the real metal; the moments lower that metal by about 40 meV per Y atom), hcp Mg, fcc Pt and fcc Al.", "Our list of phases has no other structure of this formula, so none was compared."], "values": {"formation_energy_eV_per_atom": -0.731, "energy_above_hull_meV_per_atom": 68, "cohesive_energy_eV_per_atom": 4.34, "band_gap_eV": 0.0, "states_at_fermi_level_per_eV_per_atom": 0.74, "unenhanced_sommerfeld_coefficient_mJ_per_K2_per_mol_of_atoms": 1.73, "density_g_per_cm3": 6.35, "volume_Å3_per_atom": 21.98, "magnetic_order": "none", "formation_energy_with_spin_orbit_eV_per_atom": -0.723, "band_gap_with_spin_orbit_eV": 0.0, "states_at_fermi_level_with_spin_orbit_per_eV_per_atom": 0.72, "dimensions_of_bonding": 3, "is_polar": false, "nearest_neighbours_Å": {"Mg–Al": 2.78, "Mg–Pt": 2.84, "Y–Pt": 3.03}, "neighbours": {"Y": "4 Pt at 3.03 Å, 1 Al at 3.14 Å and 6 Mg (2 at 3.18 and 4 at 3.42 Å)", "Mg": "2 Al at 2.78 Å, 2 Pt at 2.84 Å, 6 Y (2 at 3.18 and 4 at 3.42 Å) and 2 Mg at 3.27 Å", "Pt": "3 Mg at 2.84 Å and 6 Y at 3.03 Å", "Al": "6 Mg at 2.78 Å and 3 Y at 3.14 Å"}, "shortest_distances_of_other_pairs_Å": {"Y–Y": 3.87}, "lowest_mixture_of_other_formulas": [{"formula": "YMgPt", "space_group": "Pnma", "share_of_atoms": 0.667, "formation_energy_eV_per_atom": -1.016, "structure_is_from": "our own calculations"}, {"formula": "YMgAl", "space_group": "P-62m", "share_of_atoms": 0.333, "formation_energy_eV_per_atom": -0.364, "structure_is_from": "the Materials Project"}], "energy_above_that_mixture_meV_per_atom": 68}, "structure": {"cell": {"a": 7.468, "c": 4.095}, "sites": [["Y", "3f", 0.421, 0, 0], ["Mg", "3g", 0.7475, 0, 0.5], ["Pt", "2d", "1/3", "2/3", 0.5], ["Al", "1a", 0, 0, 0]], "relaxed_in": "r²SCAN", "before_relaxation": {"source": "a calculated one from the Open Quantum Materials Database", "space_group": "P-62m", "cell": {"a": 7.465, "c": 4.13}, "sites": [["Y", "3f", 0.4192, 0, 0], ["Mg", "3g", 0.7462, 0, 0.5], ["Pt", "2d", "1/3", "2/3", 0.5], ["Al", "1a", 0, 0, 0]]}}, "notes_on_the_results": {"notes": ["No lower state came from starting with parallel or opposed spins."]}, "run_times": {"relaxation_and_ground_state": ["The learned potential PET-MAD, first guess at the structure, which DFT may not use (9 atoms): 22 s on 4 vCPUs (Intel Xeon).", "r²SCAN single point, 10 runs (9 atoms): from 9 s (225 k-points, light settings) to 25 s (225 k-points, spin-polarised, light settings) on 4 vCPUs (AMD EPYC), summing to 2.9 min.", "r²SCAN single point, 4 runs (18 atoms, spin-polarised, light settings): from 12 s (5×5×5 k-mesh) to 30 s (180 k-points) on 16 vCPUs (AMD EPYC), summing to 87 s.", "r²SCAN relaxation (9 atoms, 225 k-points, 5 steps): 21 s on 4 vCPUs (AMD EPYC).", "r²SCAN single point with band energies (9 atoms, 270 k-points, bands at 120 k-points): 9 s on 16 vCPUs (AMD EPYC).", "r²SCAN single point with density of states (9 atoms, 112 k-points, 896-point k-mesh for the density of states): 18 s on 4 vCPUs (AMD EPYC).", "r²SCAN+SOC single point with density of states (9 atoms, 112 k-points, 896-point k-mesh for the density of states): 17 s on 16 vCPUs (AMD EPYC).", "Together these used 46 vCPU-minutes."]}}